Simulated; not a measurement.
{"formula": "GaAs", "space_group": "P6_3mc", "property": "shifts of the vibrations at Γ with pressure", "method": {"name": "harmonic modes at Γ, from force constants by perturbation theory in r²SCAN, in cells with 2% less and more volume, with the shape and atoms relaxed", "program": "The DFT code, with our own scripts for the modes and their slopes", "known_error": "In our tests on 14 insulators without moments, half of 62 measured slopes, all under 10 cm⁻¹ per GPa, were met within 0.4, and nine in ten within 1.1."}, "notes": ["A Grüneisen parameter is −d ln ν/d ln V, and a slope is that times the frequency over the bulk modulus, both at zero pressure and 0 K.", "In our tests, two codes' Grüneisen parameters differed by up to 0.15 for lines above 170 cm⁻¹, and mostly by up to 0.4 for those from 90 to 150, and none under 90 was compared. For a line near 90 cm⁻¹ that pressure softens fast, they were −5.9 and −4.4.", "Polar modes are taken at their transverse frequencies."], "structure": {"cell": {"a": 3.994, "c": 6.587}, "sites": [["Ga", "2b", "1/3", "2/3", 0], ["As", "2b", "1/3", "2/3", 0.3739]], "relaxed_in": "r²SCAN", "starting_structure": "a calculated one from the Open Quantum Materials Database"}, "values": {"highest_mode_slope_cm-1_per_GPa": 4.3, "highest_mode_gruneisen_parameter": 1.18, "least_gruneisen_parameter_of_modes_from_50_cm-1": -1.2, "modes": [{"frequency_cm-1": 61, "symmetry": "E2", "allowed_in": "Raman", "gruneisen_parameter": -1.2, "slope_cm-1_per_GPa": -1.0, "kinetic_energy_and_motion": "Ga 51%, As 49%"}, {"frequency_cm-1": 210, "symmetry": "B1", "allowed_in": "neither Raman nor infrared", "gruneisen_parameter": 0.57, "slope_cm-1_per_GPa": 1.7, "kinetic_energy_and_motion": "Ga 54%, As 46%"}, {"frequency_cm-1": 236, "symmetry": "B1", "allowed_in": "neither Raman nor infrared", "gruneisen_parameter": 1.67, "slope_cm-1_per_GPa": 5.5, "kinetic_energy_and_motion": "As 54%, Ga 46%"}, {"frequency_cm-1": 253, "symmetry": "E2", "allowed_in": "Raman", "gruneisen_parameter": 1.44, "slope_cm-1_per_GPa": 5.1, "kinetic_energy_and_motion": "As 51%, Ga 49%; stretches Ga–As"}, {"frequency_cm-1": 264, "symmetry": "A1", "allowed_in": "Raman and infrared", "gruneisen_parameter": 1.26, "slope_cm-1_per_GPa": 4.6, "kinetic_energy_and_motion": "Ga 52%, As 48%; stretches Ga–As"}, {"frequency_cm-1": 266, "symmetry": "E1", "allowed_in": "Raman and infrared", "gruneisen_parameter": 1.18, "slope_cm-1_per_GPa": 4.3, "kinetic_energy_and_motion": "Ga 52%, As 48%; stretches Ga–As"}], "bulk_modulus_GPa": 72, "percent_change_of_axes_for_1_percent_of_volume": {"a": 0.34, "c": 0.32}}, "measured": ["Measured on GaAs (F-43m): bulk modulus 75.3 GPa (298 K, adiabatic).", "Measured on GaAs (F-43m): bulk modulus 75.5 GPa.", "Measured on GaAs (F-43m): bulk modulus 74.8 GPa."], "ground_state": {"method": "r²SCAN", "program": "dft", "energy_above_hull_meV_per_atom": 11, "magnetic_order": "none"}, "notes_on_the_results": {"notes": ["A separate calculation of its harmonic spectrum, by frozen waves, found no imaginary mode at its own wavevectors.", "The remaining notes are on the crystal's structure and ground state.", "The crystal lies 11 meV per atom above another structure of this formula, a measured one (COD 9008845) in space group F-43m.", "At its size, the gap in r²SCAN is typically 20 to 40% too narrow, by our tests, and can be under half the real one."]}, "run_times": {"this_property": ["r²SCAN relaxation in a fixed cell, 5 runs (4 atoms, 600 k-points): from 8 s (1 step) to 18 s (3 steps) on 4 vCPUs, summing to 60 s.", "r²SCAN DFPT Γ-point phonons with their ground state, 3 runs (4 atoms, 320 k-points): 21 to 26 s each on 4 vCPUs (AMD EPYC), summing to 70 s.", "Together these used 8.7 vCPU-minutes."]}}